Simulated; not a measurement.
{"series": "on hydroxylated α-Al₂O₃(0001), with 15.3 bridging OH per nm²: first AlMe₂Cl monomer binds at O–H and loses Me as CH₄; and in this step a molecule puts one oxygen into the grafted atom's bond to Me", "what_changes": "the molecule", "about": "These values are gathered from the members' own records, and the series may have further members that aren't given here. A pair of members is compared in the methods that have both. The methods disagree on it if two put it in opposite orders, each by more than any stated margin, and it's otherwise too close to tell if one is within that margin. Signs are counted likewise. A percentage is null where the mean size is within the margin. Agreement between methods doesn't show that they're right.", "quantities": [{"quantity": "the barrier from the lowest earlier minimum on the surface to the saddle, in eV", "methods_and_checks": ["Plane-wave PAW DFT on slabs in VASP 6.6.1, with no zero-point terms. A learned potential proposed the structures, r²SCAN+rVV10 converged them, and any other method is a single point on those. This sort of step hasn't been checked against measurements. Where 17 of our saddles' energies from the gas were set against experiments, mostly for small molecules on silicon and metals, r²SCAN+rVV10 was off by 0.38 eV on average (70% of their mean size), and too low in 16. On the same structures the error was 0.30 eV (55%) in rev-vdW-DF2, 0.28 eV (51%) in RPBE. These checks, and any counts of repeated searches, are from calculations in our DFT code, another code. On our DFT code's structures for 81 cases, VASP's barriers and energies differed from that code's by a mean 0.016 eV in r²SCAN+rVV10 (1.4% of their mean size), by 0.009 eV or less in HSE06-D3(BJ) and RPBE (under 1%), and by 0.031 eV in rev-vdW-DF2 (3%). In the 38 quickest of 64 cases that were repeated whole, r²SCAN+rVV10's values differed by a median 0.013 eV (1%). But three of those searches ended with another path or site, and had values up to fourfold, or 1.5 eV, apart. RPBE has no dispersion term, so can put a state that dispersion binds, as it does a large adsorbed molecule, far too high. The methods' agreement is therefore also counted without it."], "members": [{"member": "H₂O₂", "note": "Its own record lists a doubt.", "r²SCAN+rVV10": 0.51, "HSE06-D3(BJ)": 0.94, "rev-vdW-DF2": 0.41, "RPBE": 0.47}, {"member": "N₂O", "r²SCAN+rVV10": 1.61, "HSE06-D3(BJ)": 2.0, "rev-vdW-DF2": 1.48, "RPBE": 1.81}], "agreement": {"margin": 0.03, "all methods but RPBE": {"on_each_member's_sign": {"agree": 2, "disagree": 0}, "on_each_pair's_order": {"agree": 1, "disagree": 0}}, "all methods": {"on_each_member's_sign": {"agree": 2, "disagree": 0}, "on_each_pair's_order": {"agree": 1, "disagree": 0}}, "HSE06-D3(BJ) against r²SCAN+rVV10": {"on_each_member's_sign": {"agree": 2, "disagree": 0}, "on_each_pair's_order": {"agree": 1, "disagree": 0}, "mean_difference": 0.41, "mean_absolute_difference_as_percent_of_the_mean_size": 38.7, "mean_absolute_difference_in_changes_between_members_as_percent_of_their_mean_size": 3.6}, "rev-vdW-DF2 against r²SCAN+rVV10": {"on_each_member's_sign": {"agree": 2, "disagree": 0}, "on_each_pair's_order": {"agree": 1, "disagree": 0}, "mean_difference": -0.115, "mean_absolute_difference_as_percent_of_the_mean_size": 10.8, "mean_absolute_difference_in_changes_between_members_as_percent_of_their_mean_size": 2.7}, "RPBE against r²SCAN+rVV10": {"on_each_member's_sign": {"agree": 2, "disagree": 0}, "on_each_pair's_order": {"agree": 1, "disagree": 0}, "mean_difference": 0.08, "mean_absolute_difference_as_percent_of_the_mean_size": 11.3, "mean_absolute_difference_in_changes_between_members_as_percent_of_their_mean_size": 21.8}}}, {"quantity": "the largest rise on the whole way from the reactants to the products, any desorption included, in eV", "methods_and_checks": ["Plane-wave PAW DFT on slabs in VASP 6.6.1, with no zero-point terms. A learned potential proposed the structures, r²SCAN+rVV10 converged them, and any other method is a single point on those. This sort of step hasn't been checked against measurements. Where 17 of our saddles' energies from the gas were set against experiments, mostly for small molecules on silicon and metals, r²SCAN+rVV10 was off by 0.38 eV on average (70% of their mean size), and too low in 16. On the same structures the error was 0.30 eV (55%) in rev-vdW-DF2, 0.28 eV (51%) in RPBE. These checks, and any counts of repeated searches, are from calculations in our DFT code, another code. On our DFT code's structures for 81 cases, VASP's barriers and energies differed from that code's by a mean 0.016 eV in r²SCAN+rVV10 (1.4% of their mean size), by 0.009 eV or less in HSE06-D3(BJ) and RPBE (under 1%), and by 0.031 eV in rev-vdW-DF2 (3%). In the 38 quickest of 64 cases that were repeated whole, r²SCAN+rVV10's values differed by a median 0.013 eV (1%). But three of those searches ended with another path or site, and had values up to fourfold, or 1.5 eV, apart. RPBE has no dispersion term, so can put a state that dispersion binds, as it does a large adsorbed molecule, far too high. The methods' agreement is therefore also counted without it."], "members": [{"member": "H₂O₂", "note": "Its own record lists a doubt.", "r²SCAN+rVV10": 0.64, "HSE06-D3(BJ)": 0.94, "rev-vdW-DF2": 0.58, "RPBE": 0.47}, {"member": "N₂O", "r²SCAN+rVV10": 1.61, "HSE06-D3(BJ)": 2.0, "rev-vdW-DF2": 1.48, "RPBE": 1.89}], "agreement": {"margin": 0.03, "all methods but RPBE": {"on_each_member's_sign": {"agree": 2, "disagree": 0}, "on_each_pair's_order": {"agree": 1, "disagree": 0}}, "all methods": {"on_each_member's_sign": {"agree": 2, "disagree": 0}, "on_each_pair's_order": {"agree": 1, "disagree": 0}}, "HSE06-D3(BJ) against r²SCAN+rVV10": {"on_each_member's_sign": {"agree": 2, "disagree": 0}, "on_each_pair's_order": {"agree": 1, "disagree": 0}, "mean_difference": 0.345, "mean_absolute_difference_as_percent_of_the_mean_size": 30.7, "mean_absolute_difference_in_changes_between_members_as_percent_of_their_mean_size": 9.3}, "rev-vdW-DF2 against r²SCAN+rVV10": {"on_each_member's_sign": {"agree": 2, "disagree": 0}, "on_each_pair's_order": {"agree": 1, "disagree": 0}, "mean_difference": -0.095, "mean_absolute_difference_as_percent_of_the_mean_size": 8.4, "mean_absolute_difference_in_changes_between_members_as_percent_of_their_mean_size": 7.2}, "RPBE against r²SCAN+rVV10": {"on_each_member's_sign": {"agree": 2, "disagree": 0}, "on_each_pair's_order": {"agree": 1, "disagree": 0}, "mean_difference": 0.055, "mean_absolute_difference_as_percent_of_the_mean_size": 20.0, "mean_absolute_difference_in_changes_between_members_as_percent_of_their_mean_size": 46.4}}}, {"quantity": "the saddle's energy from the gas, in eV", "methods_and_checks": ["Plane-wave PAW DFT on slabs in VASP 6.6.1, with no zero-point terms. A learned potential proposed the structures, r²SCAN+rVV10 converged them, and any other method is a single point on those. This sort of step hasn't been checked against measurements. Where 17 of our saddles' energies from the gas were set against experiments, mostly for small molecules on silicon and metals, r²SCAN+rVV10 was off by 0.38 eV on average (70% of their mean size), and too low in 16. On the same structures the error was 0.30 eV (55%) in rev-vdW-DF2, 0.28 eV (51%) in RPBE. These checks, and any counts of repeated searches, are from calculations in our DFT code, another code. On our DFT code's structures for 81 cases, VASP's barriers and energies differed from that code's by a mean 0.016 eV in r²SCAN+rVV10 (1.4% of their mean size), by 0.009 eV or less in HSE06-D3(BJ) and RPBE (under 1%), and by 0.031 eV in rev-vdW-DF2 (3%). In the 38 quickest of 64 cases that were repeated whole, r²SCAN+rVV10's values differed by a median 0.013 eV (1%). But three of those searches ended with another path or site, and had values up to fourfold, or 1.5 eV, apart. RPBE has no dispersion term, so can put a state that dispersion binds, as it does a large adsorbed molecule, far too high. The methods' agreement is therefore also counted without it."], "members": [{"member": "H₂O₂", "note": "Its own record lists a doubt.", "r²SCAN+rVV10": -0.36, "HSE06-D3(BJ)": 0.25, "rev-vdW-DF2": -0.37, "RPBE": 0.39}, {"member": "N₂O", "r²SCAN+rVV10": 1.23, "HSE06-D3(BJ)": 1.64, "rev-vdW-DF2": 1.15, "RPBE": 1.89}], "agreement": {"margin": 0.03, "all methods but RPBE": {"on_each_member's_sign": {"agree": 1, "disagree": 1}, "on_each_pair's_order": {"agree": 1, "disagree": 0}}, "all methods": {"on_each_member's_sign": {"agree": 1, "disagree": 1}, "on_each_pair's_order": {"agree": 1, "disagree": 0}}, "HSE06-D3(BJ) against r²SCAN+rVV10": {"on_each_member's_sign": {"agree": 1, "disagree": 1}, "on_each_pair's_order": {"agree": 1, "disagree": 0}, "mean_difference": 0.51, "mean_absolute_difference_as_percent_of_the_mean_size": 64.2, "mean_absolute_difference_in_changes_between_members_as_percent_of_their_mean_size": 12.6}, "rev-vdW-DF2 against r²SCAN+rVV10": {"on_each_member's_sign": {"agree": 2, "disagree": 0}, "on_each_pair's_order": {"agree": 1, "disagree": 0}, "mean_difference": -0.045, "mean_absolute_difference_as_percent_of_the_mean_size": 5.7, "mean_absolute_difference_in_changes_between_members_as_percent_of_their_mean_size": 4.4}, "RPBE against r²SCAN+rVV10": {"on_each_member's_sign": {"agree": 1, "disagree": 1}, "on_each_pair's_order": {"agree": 1, "disagree": 0}, "mean_difference": 0.705, "mean_absolute_difference_as_percent_of_the_mean_size": 88.7, "mean_absolute_difference_in_changes_between_members_as_percent_of_their_mean_size": 5.7}}}, {"quantity": "the adsorption energy, in eV", "methods_and_checks": ["Plane-wave PAW DFT on slabs in VASP 6.6.1, with no zero-point terms. A learned potential proposed the structures, r²SCAN+rVV10 converged them, and any other method is a single point on those. This sort of step hasn't been checked against measurements. Where 17 of our saddles' energies from the gas were set against experiments, mostly for small molecules on silicon and metals, r²SCAN+rVV10 was off by 0.38 eV on average (70% of their mean size), and too low in 16. On the same structures the error was 0.30 eV (55%) in rev-vdW-DF2, 0.28 eV (51%) in RPBE. These checks, and any counts of repeated searches, are from calculations in our DFT code, another code. On our DFT code's structures for 81 cases, VASP's barriers and energies differed from that code's by a mean 0.016 eV in r²SCAN+rVV10 (1.4% of their mean size), by 0.009 eV or less in HSE06-D3(BJ) and RPBE (under 1%), and by 0.031 eV in rev-vdW-DF2 (3%). In the 38 quickest of 64 cases that were repeated whole, r²SCAN+rVV10's values differed by a median 0.013 eV (1%). But three of those searches ended with another path or site, and had values up to fourfold, or 1.5 eV, apart. RPBE has no dispersion term, so can put a state that dispersion binds, as it does a large adsorbed molecule, far too high. The methods' agreement is therefore also counted without it."], "members": [{"member": "H₂O₂", "note": "Its own record lists a doubt.", "r²SCAN+rVV10": -0.87, "HSE06-D3(BJ)": -0.69, "rev-vdW-DF2": -0.78, "RPBE": -0.08}, {"member": "N₂O", "r²SCAN+rVV10": -0.38, "HSE06-D3(BJ)": -0.36, "rev-vdW-DF2": -0.32, "RPBE": 0.08}], "agreement": {"margin": 0.03, "all methods but RPBE": {"on_each_member's_sign": {"agree": 2, "disagree": 0}, "on_each_pair's_order": {"agree": 1, "disagree": 0}}, "all methods": {"on_each_member's_sign": {"agree": 1, "disagree": 1}, "on_each_pair's_order": {"agree": 1, "disagree": 0}}, "HSE06-D3(BJ) against r²SCAN+rVV10": {"on_each_member's_sign": {"agree": 2, "disagree": 0}, "on_each_pair's_order": {"agree": 1, "disagree": 0}, "mean_difference": 0.1, "mean_absolute_difference_as_percent_of_the_mean_size": 16.0, "mean_absolute_difference_in_changes_between_members_as_percent_of_their_mean_size": 32.7}, "rev-vdW-DF2 against r²SCAN+rVV10": {"on_each_member's_sign": {"agree": 2, "disagree": 0}, "on_each_pair's_order": {"agree": 1, "disagree": 0}, "mean_difference": 0.075, "mean_absolute_difference_as_percent_of_the_mean_size": 12.0, "mean_absolute_difference_in_changes_between_members_as_percent_of_their_mean_size": 6.1}, "RPBE against r²SCAN+rVV10": {"on_each_member's_sign": {"agree": 1, "disagree": 1}, "on_each_pair's_order": {"agree": 1, "disagree": 0}, "mean_difference": 0.625, "mean_absolute_difference_as_percent_of_the_mean_size": 100.0, "mean_absolute_difference_in_changes_between_members_as_percent_of_their_mean_size": 67.3}}}, {"quantity": "the reaction energy, in eV", "methods_and_checks": ["Plane-wave PAW DFT on slabs in VASP 6.6.1, with no zero-point terms. A learned potential proposed the structures, r²SCAN+rVV10 converged them, and any other method is a single point on those. This sort of step hasn't been checked against measurements. Where 17 of our saddles' energies from the gas were set against experiments, mostly for small molecules on silicon and metals, r²SCAN+rVV10 was off by 0.38 eV on average (70% of their mean size), and too low in 16. On the same structures the error was 0.30 eV (55%) in rev-vdW-DF2, 0.28 eV (51%) in RPBE. These checks, and any counts of repeated searches, are from calculations in our DFT code, another code. On our DFT code's structures for 81 cases, VASP's barriers and energies differed from that code's by a mean 0.016 eV in r²SCAN+rVV10 (1.4% of their mean size), by 0.009 eV or less in HSE06-D3(BJ) and RPBE (under 1%), and by 0.031 eV in rev-vdW-DF2 (3%). In the 38 quickest of 64 cases that were repeated whole, r²SCAN+rVV10's values differed by a median 0.013 eV (1%). But three of those searches ended with another path or site, and had values up to fourfold, or 1.5 eV, apart. RPBE has no dispersion term, so can put a state that dispersion binds, as it does a large adsorbed molecule, far too high. The methods' agreement is therefore also counted without it."], "members": [{"member": "H₂O₂", "note": "Its own record lists a doubt.", "r²SCAN+rVV10": -4.22, "HSE06-D3(BJ)": -4.16, "rev-vdW-DF2": -4.05, "RPBE": -3.83}, {"member": "N₂O", "r²SCAN+rVV10": -3.48, "HSE06-D3(BJ)": -3.54, "rev-vdW-DF2": -3.31, "RPBE": -3.09}], "agreement": {"margin": 0.03, "all methods but RPBE": {"on_each_member's_sign": {"agree": 2, "disagree": 0}, "on_each_pair's_order": {"agree": 1, "disagree": 0}}, "all methods": {"on_each_member's_sign": {"agree": 2, "disagree": 0}, "on_each_pair's_order": {"agree": 1, "disagree": 0}}, "HSE06-D3(BJ) against r²SCAN+rVV10": {"on_each_member's_sign": {"agree": 2, "disagree": 0}, "on_each_pair's_order": {"agree": 1, "disagree": 0}, "mean_difference": 0.0, "mean_absolute_difference_as_percent_of_the_mean_size": 1.6, "mean_absolute_difference_in_changes_between_members_as_percent_of_their_mean_size": 16.2}, "rev-vdW-DF2 against r²SCAN+rVV10": {"on_each_member's_sign": {"agree": 2, "disagree": 0}, "on_each_pair's_order": {"agree": 1, "disagree": 0}, "mean_difference": 0.17, "mean_absolute_difference_as_percent_of_the_mean_size": 4.4, "mean_absolute_difference_in_changes_between_members_as_percent_of_their_mean_size": 0.0}, "RPBE against r²SCAN+rVV10": {"on_each_member's_sign": {"agree": 2, "disagree": 0}, "on_each_pair's_order": {"agree": 1, "disagree": 0}, "mean_difference": 0.39, "mean_absolute_difference_as_percent_of_the_mean_size": 10.1, "mean_absolute_difference_in_changes_between_members_as_percent_of_their_mean_size": 0.0}}}]}